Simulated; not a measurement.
{"formula": "C4H21NO6", "space_group": "P2_1/m", "property": "refractive index and optical absorption", "method": {"name": "r²SCAN+rVV10 by independent particles, moved to HSE06's gap, without excitons, local fields, phonons or spin–orbit coupling", "program": "dft", "known_error": "In our tests on three crystals of molecules or rare-gas atoms the refractive index was 6 to 9% too high, partly because their relaxed cells are denser than the measured ones."}, "notes": ["The onsets rest on HSE06's gap, which is too narrow in such crystals, and leave out excitons, which lower a real edge and so take back much of that error, or reverse it. In our two tests, that gap lay 0.3 and 0.4 eV above the measured edge of absorption.", "The remaining notes are on the crystal's structure and ground state.", "In a crystal of molecules, the gap in r²SCAN+rVV10 was typically 35 to 45% narrower than by G₀W₀ in our tests."], "structure": {"cell": {"a": 7.423, "b": 7.88, "c": 8.47, "beta": 103.34}, "sites": [["C", "4f", 0.1979, 0.1027, 0.1577], ["C", "4f", 0.2325, 0.1518, 0.3372], ["H", "2e", 0.0983, 0.25, 0.9531], ["H", "2e", 0.6535, 0.25, 0.6039], ["H", "2e", 0.6688, 0.25, 0.96], ["H", "2e", 0.8597, 0.25, 0.5899], ["H", "2e", 0.8776, 0.25, 0.0725], ["H", "4f", 0.1169, -0.0133, 0.1286], ["H", "4f", 0.1443, 0.1499, 0.7005], ["H", "4f", 0.1218, 0.1031, 0.39], ["H", "4f", 0.2927, 0.5895, 0.6176], ["H", "4f", 0.2936, 0.5933, 0.8024], ["H", "4f", 0.3301, 0.085, 0.1222], ["H", "4f", 0.3626, 0.0987, 0.4064], ["H", "4f", 0.4561, 0.1497, 0.7426], ["O", "2e", 0.0685, 0.25, 0.7109], ["O", "2e", 0.5378, 0.25, 0.7575], ["O", "2e", 0.7307, 0.25, 0.5233], ["O", "2e", 0.7393, 0.25, 0.0735], ["O", "4f", 0.2999, 0.5146, 0.7124], ["N", "2e", 0.0972, 0.25, 0.0734]], "relaxed_in": "r²SCAN+rVV10", "starting_structure": "a measured one from the Crystallography Open Database"}, "values": {"refractive_index_at_long_wavelengths": 1.5, "electronic_permittivity": 2.24, "refractive_index_at_589_nm": 1.51, "birefringence_at_long_wavelengths": 0.007, "birefringence_at_589_nm": 0.008, "abbe_number": 76, "onset_of_direct_absorption_at_1_per_μm_eV": 6.42, "onset_above_band_gap_eV": 0.29, "onset_of_direct_absorption_at_10_per_μm_eV": 8.27, "direct_absorption_at_589_nm_per_μm": 0, "efficiency_of_an_ideal_solar_cell_0.5_μm_thick_by_direct_absorption_percent": 0.0}, "ground_state": {"method": "r²SCAN+rVV10", "program": "dft", "energy_above_hull_meV_per_atom": 41, "magnetic_order": "none"}, "notes_on_the_results": {"notes": ["Every transition is moved up by 1.17 eV, which makes the least direct gap 6.25 eV, as in HSE06. The band gap in HSE06 is 6.13 eV, and without phonons nothing is absorbed between the two.", "The transition across r²SCAN+rVV10's least direct gap, at Γ, is forbidden or nearly so: its Kane energy 2|p|²/m is under 0.01 eV. The first transition at that point whose mean Kane energy is 1 eV or more lies 1.93 eV higher.", "Some polarisation reaches 1 per μm at 6.33 eV, and at 7.85 eV all of them do, a spread of 1.52 eV. The first polarisation lies nearly perpendicular to the bc plane and the last perpendicular to the ab plane, 83° apart.", "The remaining notes are on the crystal's structure and ground state.", "Its volume ends 10% smaller than in the measured structure from which it began. The calculation leaves out thermal and zero-point expansion."]}, "run_times": {"this_property": ["HSE06 single point with band energies (64 atoms, 12 k-points, bands at 6 k-points): 12 s on 16 vCPUs (AMD EPYC).", "r²SCAN+rVV10 single point with independent-particle optics (64 atoms, 36 k-points, 211 bands, k·p interpolation between the k-points): 31 s on 16 vCPUs (Intel Xeon).", "r²SCAN+rVV10 single point with independent-particle optics (64 atoms, 36 k-points, 1 k-point for the optics, 95 empty bands): 30 s on 16 vCPUs (Intel Xeon).", "Together these used 19 vCPU-minutes."]}}